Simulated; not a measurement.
{"what": "Modifying a surface, as before an etch: added H, on bare Cu(111)", "coverage": "9 H atoms in the cell, which is 13.7 per nm², or 3/4 for each (1×1) cell of the unreconstructed face", "series": "The coverage changes, through 1, 3, 4, 6, 9, 12 and 18 in the cell.", "method": "Plane-wave PAW DFT in our DFT code, with a smooth cutoff centred on 570 eV, a shifted 4×4 mesh, a dipole correction, and Gaussian smearing of 0.2 eV, extrapolated to zero. Slabs and gases were relaxed in r²SCAN+rVV10. RPBE and rev-vdW-DF2 are single points on the r²SCAN+rVV10 structures and lattice, and of those only rev-vdW-DF2 has dispersion. The cell keeps the untreated lattice, so a modified layer can be strained. Energies have no zero-point, thermal or spin–orbit terms, and none is a barrier. Each slab's energy had a search for lower electronic states, spin-polarised ones included. Each gas is the lowest of a few shapes, in each functional's own lowest spin, which needn't be the measured ground state.", "starting_surface": "Cu₆₀, over 65.9 Å². The slab was cut from the bulk crystal, with 5 atomic layers. The lowest 2 are held at the bulk's places.", "search": "Basin hopping with short anneals, on the learned potentials PET-MAD-XS and PET-MAD-S (1.6), which have no spin, tried 13,490 structures, with the added atoms on the surface, in its bonds and beneath it. The lowest structures at a lower coverage (repeated at other sites) and with other added elements were also tried here, first on a learned potential. The surface's own atoms could move, but none was added or lost. A structure didn't count if a molecule had come off (but for a hydride that hydrogen bonds hold), if two like added atoms had bonded, if one lay among the held atoms, or if it stood over 6 Å above the starting top. DFT calculated 17 of them and relaxed 8, with PET-MAD-S choosing the optimiser's steps. DFT ranked them without spin, apart from the few that had a search for lower states. The lowest in this cell needn't be the real surface's form, nor one that it can reach.", "known_errors": "This kind's check against measurements passed for structures, and missed for energies and levels. In r²SCAN+rVV10, 25 bond lengths of adatoms on metals, Si and Ge were off by a mean 1.3% (0.03 Å), and the commonest site was right in all 30 layers, though for I on Ni(100) the lowest structure was a rebuilt one, and not the measured overlayer. It overbound H, O, Cl and I on metals by a mean 12% of the bond to the free atom (0.41 eV in 14 cases, against a mark of 8%), and by 28% in the four with a halogen. On those 14, rev-vdW-DF2 erred by 12% and RPBE by 5%. They take the lowest calculated coverage, which can be below the measured one. In r²SCAN+rVV10, eight changes of a work function, ionisation energy or electron affinity were off by a mean 38% (0.51 eV, against a mark of 25%), and 11 of 12 measured signs were right. The largest error was 87% (2.6 eV), for O on diamond, where the search found a rebuilt layer that the real surface needn't have. Against nine measured enthalpies of reactions among main-group gases, the bare electronic energies were off by a mean 2% (0.16 eV) in r²SCAN+rVV10, 8% in RPBE, 5% in rev-vdW-DF2 and 2% in HSE06. Against four of tungsten's fluorides, which also lack spin–orbit coupling, r²SCAN+rVV10 overbound by a mean 7% (0.9 eV). Removal energies haven't been checked against measurements, and aren't etch rates. They can jump by several eV between coverages, with how well the hole heals. Of about 1,600 whose remaining atoms another calculation also reached, a fifth were over 10% lower with the rest in its lowest known form. RPBE's removal energies can be far below the others'. In one test each on Si, TiN and HfO₂, relaxing the slabs in RPBE at its own volume raised them by 1, 5 and 19% (up to 0.65 eV), which closed under a fifth of that difference. A second search, twice as hard and from another seed, ended over 0.05 eV a cell above or below the first in 3 of 78 plain overlayers, and in 33 of 76 rebuilt layers. Those 33 differed by a median 3% of the mean reaction energy (0.04 eV), and four by over 10%. On the same structures and one k-point, VASP differed from our DFT code by a mean 0.7% in both 173 reaction energies (0.01 eV) and 100 removal energies (0.03 eV).", "lowest_structure_in_r²SCAN+rVV10": "The added atoms lie on the surface, and break none of its back bonds.", "reaction_energies_eV (negative is downhill)": [{"reaction": "1/2 H₂(g) → H(surface)", "mean_from_the_starting_surface": {"r²SCAN+rVV10": -0.33, "RPBE": -0.03, "rev-vdW-DF2": -0.17}, "methods_on_its_sign": "too near zero to tell", "mean_from_6_to_9_in_the_cell": {"r²SCAN+rVV10": -0.27, "RPBE": 0.04, "rev-vdW-DF2": -0.11}}, {"reaction": "H(g) → H(surface)", "mean_from_the_starting_surface": {"r²SCAN+rVV10": -2.66, "RPBE": -2.32, "rev-vdW-DF2": -2.6}, "methods_on_its_sign": "they agree"}], "taking_off_an_atom": {"about": "The energy to take one atom of the surface into the gas, alone or with ligands from within 5 Å. PET-MAD-S ranked up to 12 unlike atoms that have enough within that reach, mostly with only their own and the nearest others, and DFT relaxed what the easiest of those left behind. That had no further search, so each value is an upper bound on its reaction's energy in this cell. A lone atom was taken from a modified site. Bonds and moves are net changes, since a like atom can drop into the hole. Only these products were tried.", "from_this_surface": [{"leaves_as": "Cu(g)", "its_unpaired_electrons_in_r²SCAN+rVV10": 1, "energy_eV": {"r²SCAN+rVV10": 5.09, "RPBE": 3.69, "rev-vdW-DF2": 4.38}, "methods_on_the_sign": "they agree", "bonds_cut": {"Cu–Cu": 9, "Cu–H": 2}, "atoms_tried": 2, "largest_move_of_the_rest_Å": 0.36}, {"leaves_as": "CuH(g)", "its_unpaired_electrons_in_r²SCAN+rVV10": 0, "energy_eV": {"r²SCAN+rVV10": 4.61, "RPBE": 3.04, "rev-vdW-DF2": 3.8}, "methods_on_the_sign": "they agree", "bonds_cut": {"Cu–Cu": 9, "Cu–H": 3}, "its_ligands": "It had 1 of its 1 ligand already.", "atoms_tried": 4, "largest_move_of_the_rest_Å": 0.26}], "from_the_starting_surface": [{"leaves_as": "Cu(g)", "its_unpaired_electrons_in_r²SCAN+rVV10": 1, "energy_eV": {"r²SCAN+rVV10": 5.08, "RPBE": 3.77, "rev-vdW-DF2": 4.41}, "methods_on_the_sign": "they agree", "bonds_cut": {"Cu–Cu": 9}, "atoms_tried": 1, "largest_move_of_the_rest_Å": 0.04}]}, "the_modified_layer": {"about": "All in r²SCAN+rVV10, as means over each group. For the surface's own atoms, two numbers are the values before and after the modification. Bonds are judged by distance. A back bond joins two of the starting surface's atoms, other than H and terminal groups, and counts as broken once it's 25% longer or another atom has gone into it. ICOHP (more negative for a stronger covalent bond, and not a bond energy) and the bond order ICOBI come from our DFT code's own, still provisional projection, and compare only between bonds of the same elements. Bader's charges are left out where their basins are in doubt. Löwdin's depend on the projection, and show only trends.", "added_atoms": [{"atoms": "6 H, bonded to 3 Cu, in an fcc hollow", "height_over_those_Å": 0.89, "Bader_charge_e": -0.29, "Löwdin_charge_e": -0.37, "H–Cu": {"length_Å": 1.699, "ICOHP_eV": -1.31, "ICOBI": 0.16}}, {"atoms": "3 H, bonded to 3 Cu, in an hcp hollow", "height_over_those_Å": 0.92, "Bader_charge_e": -0.29, "Löwdin_charge_e": -0.37, "H–Cu": {"length_Å": 1.71, "range_Å": [1.69, 1.75], "ICOHP_eV": -1.3, "ICOBI": 0.17}}], "lowest_and_highest_added_atom_over_the_starting_top_Å": [0.96, 1.0], "mean_distance_to_the_nearest_like_added_atom_Å": {"H": 2.55}, "the_surface's_atoms": [{"atoms": "9 Cu, bonded to 2 H of the added atoms", "rise_Å": 0.03, "Bader_charge_e": [-0.03, 0.2], "change_of_Löwdin_charge_e": 0.27, "back_bonds_an_atom": {"before": 9.0, "kept": 9.0}, "kept_back_bonds": {"to": "Cu", "length_Å": [2.513, 2.523], "ICOHP_eV": [-0.86, -0.74], "ICOBI": [0.123, 0.101]}}, {"atoms": "3 Cu, bonded to 3 H of the added atoms", "rise_Å": 0.17, "Bader_charge_e": [-0.03, 0.29], "change_of_Löwdin_charge_e": 0.37, "back_bonds_an_atom": {"before": 9.0, "kept": 9.0}, "kept_back_bonds": {"to": "Cu", "length_Å": [2.513, 2.561], "ICOHP_eV": [-0.86, -0.65], "ICOBI": [0.123, 0.096]}}], "broken_back_bonds_in_the_cell": 0}, "levels_eV": {"work_function_before_and_after": {"r²SCAN+rVV10": [4.95, 4.97], "RPBE": [4.66, 4.7], "rev-vdW-DF2": [5.06, 5.05]}, "its_change": {"r²SCAN+rVV10": 0.02, "RPBE": 0.04, "rev-vdW-DF2": -0.01}}, "other_structures": {"others_that_r²SCAN+rVV10_relaxed_to_within_0.01_to_0.2_eV_a_cell": 6, "some_with_other_sites_or_bonds (which needn't be the next lowest)": [{"r²SCAN+rVV10_energy_above_this_one_eV_a_cell": 0.03, "added_atoms": "6 H bonded to 3 Cu, in an hcp hollow; 3 H bonded to 3 Cu, in an fcc hollow. Broken bonds of the surface's own: 0."}, {"r²SCAN+rVV10_energy_above_this_one_eV_a_cell": 0.04, "added_atoms": "9 H bonded to 3 Cu. Broken bonds of the surface's own: 20. New ones: 20."}, {"r²SCAN+rVV10_energy_above_this_one_eV_a_cell": 0.42, "added_atoms": "9 H bonded to 3 Cu, in an fcc hollow. Broken bonds of the surface's own: 0."}]}, "structure": {"about": "Relaxed in r²SCAN+rVV10, in Cartesian Å, and without its 36 deepest atoms.", "cell": [[8.721, 0.0, 0.0], [-4.36, 7.553, 0.0], [0.0, 0.0, 28.0]], "added": ["H -1.50 4.95 11.19", "H 2.86 0.09 11.19", "H 0.83 6.30 11.19", "H -0.02 2.58 11.16", "H 4.42 5.05 11.16", "H 6.49 1.21 11.15", "H 4.34 2.45 11.15", "H 2.13 3.82 11.15", "H -4.30 7.53 11.15"], "others": ["Cu -0.73 6.29 10.39", "Cu 7.99 1.26 10.36", "Cu 3.63 3.78 10.36", "Cu 5.77 2.45 10.23", "Cu 1.41 2.59 10.23", "Cu 3.71 6.29 10.23", "Cu -0.77 3.78 10.22", "Cu 5.83 5.00 10.22", "Cu 1.47 0.04 10.22", "Cu 1.47 5.07 10.22", "Cu 3.59 1.26 10.22", "Cu 1.47 7.51 10.22", "Cu -1.45 5.04 8.17", "Cu -1.45 7.54 8.17", "Cu 0.72 6.29 8.17", "Cu 7.26 2.51 8.16", "Cu 5.08 3.76 8.16", "Cu 0.72 1.27 8.16", "Cu 2.91 5.04 8.16", "Cu 2.89 2.52 8.16", "Cu 2.91 7.55 8.16", "Cu 0.72 3.79 8.12", "Cu -3.62 6.29 8.12", "Cu 5.08 1.24 8.12"]}, "run_times": ["r²SCAN+rVV10 relaxation of the starting surface in our DFT code, with other functionals' single points (60 atoms): 831 s on 16 vCPUs (AMD EPYC).", "r²SCAN+rVV10 relaxations of a gas in our DFT code, with other functionals' single points, 4 runs (1 to 2 atoms): 29 to 164 s each on 8 vCPUs (AMD EPYC).", "r²SCAN+rVV10 relaxations with the treatment undone, in our DFT code (60 atoms): 66 s on 32 vCPUs (AMD EPYC).", "r²SCAN+rVV10 relaxations of the surfaces that products leave behind, in our DFT code, with other functionals' single points, 2 runs (59 to 68 atoms): 465 to 1,489 s each on 32 vCPUs (AMD EPYC).", "basin hopping on the learned potentials PET-MAD-XS and PET-MAD-S (1.6), 2 runs (69 atoms): 1,712 to 1,738 s each on 16 vCPUs (AMD EPYC).", "r²SCAN+rVV10 relaxations of a coverage's candidates in our DFT code, with other functionals' single points, 2 runs (69 atoms): 1,043 to 2,470 s each on 32 vCPUs (AMD EPYC, AMD EPYC 9755).", "relaxations with a learned potential, and not DFT, 2 runs (69 atoms): 1 to 2 s each on one shared H100."]}